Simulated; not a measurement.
{"series": "the reactions of one O vacancy (at O210, a vacancy of O) in a stack of amorphous Al₂O₃ on amorphous InGaZn₄O₇, by the reagent", "what_changes": "the reagent", "about": "These values are gathered from the members' own records, and the series may have further members that aren't given here. A pair of members is compared in the methods that have both. The methods disagree on it if two put it in opposite orders, each by more than any stated margin, and it's otherwise too close to tell if one is within that margin. Signs are counted likewise. A percentage is null where the mean size is within the margin. Agreement between methods doesn't show that they're right.", "quantities": [{"quantity": "the barrier from the start, in eV", "methods_and_checks": ["Plane-wave PAW DFT, with waves that fade out about a cutoff of 510 eV and end at 561, the one k-point (¼, ¼, ¼) and 0.01 eV of Gaussian smearing. A learned potential proposed each route, and r²SCAN and HSE06 each relaxed its ends and its elastic band, unless a member's note says otherwise. The other hybrids are single points on HSE06's path, and the other functionals on r²SCAN's. Each member has its own lowest route, so the partner atoms can differ, as well as what the series changes. A route has a start and an end. Each is this route's own local minimum, with the reactants or the products side by side, and their lowest form can lie well under it. Against 10 measured activation energies of H₂'s reaction with dangling bonds and of the H's loss, with zero-point terms, HSE06 was 0.35 eV off on average (16% of their size). That missed our marks, but beat predicting no change between like cases. The others' mean misses were: HISS 0.36 eV (17%), r²SCAN 0.39 eV (18%). At the Si and Ge of a channel, its barriers counted from H₂ in the gas were on average 0.33 eV too low (21%), and its energies to free an H atom 0.48 eV too high (18%). Some of the measured barriers count from H₂ dissolved in the oxide, which could move that first error by 0.1 eV (6%) either way. Those are all in Si, SiGe, SiC or SiO₂, and no other material's, passivant's or step's energy was checked."], "members": [{"member": "H that leaves", "note": "The step is H in the O vacancy → the vacancy + H on a nearby anion, in a cell of charge +1. In HSE06 and r²SCAN an atom over 5 Å away moves by over 0.4 Å between the ends, so the energies may include a change in the stack itself.", "HSE06": 2.48, "HISS": 2.78, "r²SCAN": 2.5}, {"member": "a proton that strips its H", "note": "The step is H in the O vacancy + H on a nearby anion → the vacancy + H₂, in a cell of charge +2. In HSE06 and r²SCAN an atom over 5 Å away moves by over 0.4 Å between the ends, so the energies may include a change in the stack itself."}]}, {"quantity": "the reverse barrier, in eV", "methods_and_checks": ["Plane-wave PAW DFT, with waves that fade out about a cutoff of 510 eV and end at 561, the one k-point (¼, ¼, ¼) and 0.01 eV of Gaussian smearing. A learned potential proposed each route, and r²SCAN and HSE06 each relaxed its ends and its elastic band, unless a member's note says otherwise. The other hybrids are single points on HSE06's path, and the other functionals on r²SCAN's. Each member has its own lowest route, so the partner atoms can differ, as well as what the series changes. A route has a start and an end. Each is this route's own local minimum, with the reactants or the products side by side, and their lowest form can lie well under it. Against 10 measured activation energies of H₂'s reaction with dangling bonds and of the H's loss, with zero-point terms, HSE06 was 0.35 eV off on average (16% of their size). That missed our marks, but beat predicting no change between like cases. The others' mean misses were: HISS 0.36 eV (17%), r²SCAN 0.39 eV (18%). At the Si and Ge of a channel, its barriers counted from H₂ in the gas were on average 0.33 eV too low (21%), and its energies to free an H atom 0.48 eV too high (18%). Some of the measured barriers count from H₂ dissolved in the oxide, which could move that first error by 0.1 eV (6%) either way. Those are all in Si, SiGe, SiC or SiO₂, and no other material's, passivant's or step's energy was checked."], "members": [{"member": "H that leaves", "note": "The step is H in the O vacancy → the vacancy + H on a nearby anion, in a cell of charge +1. In HSE06 and r²SCAN an atom over 5 Å away moves by over 0.4 Å between the ends, so the energies may include a change in the stack itself.", "HSE06": 1.07, "HISS": 1.08, "r²SCAN": 0.95}, {"member": "a proton that strips its H", "note": "The step is H in the O vacancy + H on a nearby anion → the vacancy + H₂, in a cell of charge +2. In HSE06 and r²SCAN an atom over 5 Å away moves by over 0.4 Å between the ends, so the energies may include a change in the stack itself.", "HSE06": 1.12, "HISS": 1.26, "r²SCAN": 1.02}], "agreement": {"margin": 0.05, "all methods": {"on_each_member's_sign": {"agree": 2, "disagree": 0}, "on_each_pair's_order": {"agree": 0, "disagree": 0, "too_close_to_tell": 1}}, "HISS against HSE06": {"on_each_member's_sign": {"agree": 2, "disagree": 0}, "on_each_pair's_order": {"agree": 0, "disagree": 0, "too_close_to_tell": 1}, "mean_difference": 0.075, "mean_absolute_difference_as_percent_of_the_mean_size": 6.8, "mean_absolute_difference_in_changes_between_members_as_percent_of_their_mean_size": 260.0}, "r²SCAN against HSE06": {"on_each_member's_sign": {"agree": 2, "disagree": 0}, "on_each_pair's_order": {"agree": 0, "disagree": 0, "too_close_to_tell": 1}, "mean_difference": -0.11, "mean_absolute_difference_as_percent_of_the_mean_size": 10.0, "mean_absolute_difference_in_changes_between_members_as_percent_of_their_mean_size": 40.0}}}, {"quantity": "the reaction energy, in eV", "methods_and_checks": ["Plane-wave PAW DFT, with waves that fade out about a cutoff of 510 eV and end at 561, the one k-point (¼, ¼, ¼) and 0.01 eV of Gaussian smearing. A learned potential proposed each route, and r²SCAN and HSE06 each relaxed its ends and its elastic band, unless a member's note says otherwise. The other hybrids are single points on HSE06's path, and the other functionals on r²SCAN's. Each member has its own lowest route, so the partner atoms can differ, as well as what the series changes. A route has a start and an end. Each is this route's own local minimum, with the reactants or the products side by side, and their lowest form can lie well under it. Against 10 measured activation energies of H₂'s reaction with dangling bonds and of the H's loss, with zero-point terms, HSE06 was 0.35 eV off on average (16% of their size). That missed our marks, but beat predicting no change between like cases. The others' mean misses were: HISS 0.36 eV (17%), r²SCAN 0.39 eV (18%). At the Si and Ge of a channel, its barriers counted from H₂ in the gas were on average 0.33 eV too low (21%), and its energies to free an H atom 0.48 eV too high (18%). Some of the measured barriers count from H₂ dissolved in the oxide, which could move that first error by 0.1 eV (6%) either way. Those are all in Si, SiGe, SiC or SiO₂, and no other material's, passivant's or step's energy was checked."], "members": [{"member": "H that leaves", "note": "The step is H in the O vacancy → the vacancy + H on a nearby anion, in a cell of charge +1. In HSE06 and r²SCAN an atom over 5 Å away moves by over 0.4 Å between the ends, so the energies may include a change in the stack itself.", "HSE06": 1.41, "HISS": 1.7, "r²SCAN": 1.55}, {"member": "a proton that strips its H", "note": "The step is H in the O vacancy + H on a nearby anion → the vacancy + H₂, in a cell of charge +2. In HSE06 and r²SCAN an atom over 5 Å away moves by over 0.4 Å between the ends, so the energies may include a change in the stack itself.", "HISS": 0.1}]}]}